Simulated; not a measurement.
{"title": "Diffusion of H through OsAl, as an interstitial", "series": ["H in intermetallic compounds, between the sites", "Light impurities in OsAl, between the sites"], "method": "Plane-wave PAW DFT in VASP 6.6.1, in a neutral periodic cell of the ideal crystal, of fixed size, with no spin–orbit coupling. The supercells have no spin, though PBEsol tested the guest's main structures for a moment. The learned potentials PET-MAD-S 1.6 and PET-OMat-S 1.0 proposed structures and shaped the optimiser's steps, and give none of the values. r²SCAN relaxed them with quicker settings: a coarse 2×2×2 k-mesh, a smearing of 0.2 eV, a cutoff of 400 eV, and softer PAW datasets, some with fewer semicore shells. Those also gave the guest's force constants, by central differences with the host held still. Its final energies are single points at 500 eV, with the recommended or harder datasets, on a 5×5×5 mesh in the coarse mesh's density (Harris's energy), extrapolated from a smearing of 0.1 eV to none. For those each structure was given any symmetry that it had within 0.1 Å, and stretched to those datasets' lattice, which was relaxed at 800 eV. r²SCAN+rVV10, PBEsol and RPBE gave single points at those structures on the coarse mesh, stretched to each one's own lattice (for r²SCAN+rVV10 only to first order, by the pressure), and take r²SCAN's correction for the mesh and its force constants. Each relaxed its own gases and elements.", "search": "Between them the potentials found 12 forms and tried 103 paths. r²SCAN's runs on those that could matter numbered 7 for single points, 2 for relaxations and 2 for searches for saddles. Each new saddle that converged was followed down to its ends. Twenty random cases were searched again, harder and from another seed but with the same potentials. They gave no path that was over 0.02 eV (1%) lower. The guest may push out a host atom that stays near, but the crystal has no other defect. In a real film, grain boundaries are often much faster than the lattice.", "definitions": "A migration barrier is the highest saddle of the lowest path found on which the guest can travel without end in those directions, over its lowest form. Directions are on the conventional cell's three axes. The diffusivity is a lone interstitial's, from harmonic transition-state theory for each hop found, summed over the crystal's network of them. It counts only the guest's own vibrations, and leaves out the host's, tunnelling, recrossing, expansion, melting and changes of phase. The theory fails where a barrier is under a few kT, and an error of 0.1 eV is 0.75 decades at 400 °C. The activation energy and D₀ are those of the tangent to ln D against 1/kT. The permeability is the interstitials' steady flux times a film's thickness, with 1 bar of each named gas on one side and no guest on the other. It assumes a dilute solution, surfaces in equilibrium with the gases, and that no compound of the guest forms, so under a reactive gas it's only a coefficient, to be scaled down to the guest's real activity. A relaxation volume is the defect's swelling of the crystal at a fixed shape: the rise in the cell's pressure times its volume, over the bulk modulus for an even scaling of the perfect crystal. A free crystal's can differ much where the crystal is anisotropic or its atoms shift under pressure, and a small one even in sign. The strain energy is roughly what the even swelling would release, and hasn't been taken off.", "known_errors": "The main method was set against measurements of hydrogen in compounds: 1 of its activation energies was off by 22% (0.10 eV too high). That had too few cases for a verdict. Any other quantity here is unchecked. In tests, a still finer mesh moved barriers by up to 0.04 eV (3%) in eight cases, harder datasets at 600 eV by up to 0.01 eV (1%) in six, and a self-consistent density by as much in five. The fine mesh's own correction can be 0.2 eV (about 10%), so the path that the coarse one chose may not be quite the lowest. The cell's size wasn't tested. Relaxation volumes come from the coarse mesh, and were up to 12% off for five interstitials, and probably about 20% for copper's vacancy, though one doubtful test gave 50%. A hop that seemed to lie well under the highest had only one single point, which can miss its top.", "host": {"name": "OsAl", "structure": "CsCl type", "space_group": "Pm-3m (221)", "r²SCAN lattice constants, Å": [2.998, 2.998, 2.998], "r²SCAN bulk modulus, under a uniform stretch with no relaxation, GPa": 260, "supercell": "108 sites, about 13 Å or more from their images", "formation energy, eV per atom": {"r²SCAN": -0.48, "r²SCAN+rVV10": -0.46, "PBEsol": -0.37, "RPBE": -0.39}, "r²SCAN mean Bader charges, e": {"Os": -2.2, "Al": 2.2}}, "traps": "In r²SCAN, the Al vacancy binds this guest by 0.88 eV. That vacancy isn't a plain one: when alone a host atom takes another element's site, and with the guest a host atom takes another element's site. In r²SCAN, the Os vacancy binds this guest by 0.81 eV. Such traps lower the effective diffusivity, but not the steady permeation by interstitials.", "values": {"migration barrier in all three dimensions, eV": {"static": {"r²SCAN": 0.24, "r²SCAN+rVV10": 0.24, "PBEsol": 0.23, "RPBE": 0.24}, "with zero-point energies": {"r²SCAN": 0.19, "r²SCAN+rVV10": 0.19, "PBEsol": 0.18, "RPBE": 0.19}}, "agreement": "r²SCAN, r²SCAN+rVV10, PBEsol and RPBE put the lowest static barrier from 0.23 to 0.24 eV, a spread of 4% of r²SCAN's value.", "diffusivity": {"log₁₀ D, with D in m²/s": {"100 °C": {"r²SCAN": -9.5, "r²SCAN+rVV10": -9.5, "PBEsol": -9.3, "RPBE": -9.5}, "400 °C": {"r²SCAN": -8.2, "r²SCAN+rVV10": -8.2, "PBEsol": -8.1, "RPBE": -8.2}, "800 °C": {"r²SCAN": -7.6, "r²SCAN+rVV10": -7.6, "PBEsol": -7.5, "RPBE": -7.6}}, "activation energy at 400 °C, eV": {"r²SCAN": 0.22, "r²SCAN+rVV10": 0.22, "PBEsol": 0.21, "RPBE": 0.22}, "log₁₀ D₀ at 400 °C, with D₀ in m²/s": {"r²SCAN": -6.5, "r²SCAN+rVV10": -6.5, "PBEsol": -6.5, "RPBE": -6.5}}, "r²SCAN's diffusivity of deuterium over that of H": {"100 °C": 0.58, "400 °C": 0.66, "800 °C": 0.69}, "log₁₀ of the permeability, in atoms m⁻¹ s⁻¹": {"under H₂": {"100 °C": {"r²SCAN": 8.0, "r²SCAN+rVV10": 8.4, "PBEsol": 9.9, "RPBE": 6.1}, "400 °C": {"r²SCAN": 13.1, "r²SCAN+rVV10": 13.3, "PBEsol": 14.2, "RPBE": 12.1}, "800 °C": {"r²SCAN": 15.5, "r²SCAN+rVV10": 15.6, "PBEsol": 16.1, "RPBE": 14.8}}}}, "the lowest form, in r²SCAN": {"form": "The guest lies 1.63 Å from the nearest site, which is one of Os.", "guest's nearest atoms' distances, Å": {"Os": [1.7, 1.7], "Al": [1.84, 1.84]}, "guest's Bader charge, e": -0.48, "guest's Bader volume, Å³": 3.5, "quanta of the guest's vibrations, meV": [126, 141, 235], "relaxation volume, Å³": 2.9, "strain energy of the fixed cell, eV": 0.0, "atoms around the guest (x y z from it, Å)": "Os 0.65 -1.57 0.00; Os 0.65 1.57 0.00; Al -0.92 0.00 1.59; Al -0.92 0.00 -1.59; Al 2.14 0.00 -1.51; Al 2.14 0.00 1.51; Os -2.37 1.49 0.00; Os -2.37 -1.49 0.00; Os 0.63 1.50 3.00; Os 0.63 -1.50 3.00; Os 0.63 1.50 -3.00; Os 0.63 -1.50 -3.00; Al -0.88 -3.00 -1.51; Al -0.88 -3.00 1.51; Al -0.88 3.00 -1.51; Al -0.88 3.00 1.51"}, "the highest saddle for travel in all three dimensions, in r²SCAN": {"on a hop in which": "the guest moves 1.23 Å", "form": "The guest lies 1.57 Å from the nearest site, which is one of Al.", "guest's nearest atoms' distances, Å": {"Os": [1.68, 2.14, 2.14], "Al": [1.76, 1.76]}, "guest's Bader charge, e": -0.51, "guest's Bader volume, Å³": 3.6, "quanta of the guest's vibrations across the path, meV": [198, 198], "relaxation volume, Å³": 2.6, "strain energy of the fixed cell, eV": 0.0, "atoms around the guest (x y z from it, Å)": "Os 1.18 1.18 0.00; Al -0.37 -0.37 1.68; Al -0.37 -0.37 -1.68; Os 1.13 -1.82 0.00; Os -1.82 1.13 0.00; Os -1.82 -1.82 0.00; Al -0.34 2.66 -1.51; Al 2.66 -0.34 -1.51; Al 2.66 -0.34 1.51; Al -0.34 2.66 1.51; Os 1.17 1.17 3.02; Os 1.17 1.17 -3.02"}, "path": {"about": "These hops can be repeated without end, with any steps between forms that differ by under 0.35 Å, which are taken to have no barrier and aren't listed. Energies here are r²SCAN's with the quicker settings, which can be 0.1 eV or more off, over form A, which is the lowest. A form with no energy wasn't fully relaxed in DFT, and its shape may be a learned potential's.", "forms": {"A": {"energy, eV": 0.0, "form": "The guest lies 1.63 Å from the nearest site, which is one of Os.", "guest's nearest atoms' distances, Å": {"Os": [1.7, 1.7], "Al": [1.84, 1.84]}}}, "hops": [{"from": "A", "to": "A", "in which": "the guest moves 0.89 Å", "top, eV": 0.05}, {"from": "A", "to": "A", "in which": "the guest moves 1.23 Å", "top, eV": 0.25}]}, "run_times": ["a perfect crystal, relaxed in r²SCAN in VASP, 4 runs (1 to 2 atoms): 27 to 137 s each on 32 vCPUs (AMD EPYC).", "a perfect crystal, relaxed in PBEsol in VASP, 3 runs (1 to 2 atoms): 27 to 79 s each on 32 vCPUs (AMD EPYC).", "a perfect crystal, relaxed in RPBE in VASP, 3 runs (1 to 2 atoms): 27 to 114 s each on 32 vCPUs (AMD EPYC, Intel Xeon).", "a perfect crystal, relaxed in r²SCAN+rVV10 in VASP, 3 runs (1 to 2 atoms): 52 to 134 s each on 32 vCPUs (AMD EPYC, Intel Xeon).", "a reference gas, relaxed in r²SCAN in VASP, with its vibrations (2 atoms): 197 s on 16 vCPUs (AMD EPYC).", "a reference gas, relaxed in PBEsol in VASP, with its vibrations (2 atoms): 195 s on 16 vCPUs (AMD EPYC).", "a reference gas, relaxed in RPBE in VASP, with its vibrations (2 atoms): 90 s on 16 vCPUs (AMD EPYC).", "a reference gas, relaxed in r²SCAN+rVV10 in VASP, with its vibrations (2 atoms): 550 s on 16 vCPUs (AMD EPYC).", "single points in r²SCAN and r²SCAN+rVV10 in VASP, with Bader charges by critic2, and r²SCAN's levels on the fine mesh, 4 runs (108 to 109 atoms): 2,619 to 5,334 s each on 32 vCPUs (AMD EPYC, Intel Xeon).", "a PBEsol single point in VASP, on the coarse mesh, 4 runs (108 to 109 atoms): 424 to 830 s each on 16 vCPUs (AMD EPYC, Intel Xeon).", "a RPBE single point in VASP, on the coarse mesh, 4 runs (108 to 109 atoms): 488 to 744 s each on 16 vCPUs (AMD EPYC, Intel Xeon).", "a search for forms and paths with the learned potential PET-MAD-S 1.6, which only proposes structures (109 atoms): 1,491 s on 8 vCPUs (AMD EPYC).", "a search for forms and paths with the learned potential PET-OMat-S 1.0, which only proposes structures (109 atoms): 795 s on 8 vCPUs (Intel Xeon).", "the choice of the next runs, with any further paths from the learned potential PET-MAD-S 1.6, 3 runs: 3 s each on 4 vCPUs (AMD EPYC).", "a r²SCAN single point in VASP, to screen a proposed structure, 7 runs (109 atoms): 455 to 775 s each on 16 vCPUs (AMD EPYC, Intel Xeon).", "a r²SCAN relaxation in VASP, with the guest's force constants, 2 runs (109 atoms): 1,772 to 3,501 s each on 32 vCPUs (AMD EPYC).", "a r²SCAN search for a saddle in VASP, with the guest's force constants and a descent to its ends, 2 runs (109 atoms): 1,734 to 2,108 s each on 32 vCPUs (AMD EPYC, Intel Xeon).", "PBEsol single points in VASP, with and without spin, 2 runs (109 atoms): 1,333 to 1,637 s each on 16 vCPUs (AMD EPYC)."]}